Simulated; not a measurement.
{"formula": "Ca2Ni3Ga2", "space_group": "C2/m", "property": "optical response and colour of a metal", "method": {"name": "r²SCAN", "program": "dft", "known_error": "In our tests on 21 metals, its reflectance near 633 nm missed the measured one by 4 percentage points in the median, but by 19 to 28 in copper, TiN and AuAl₂, and in an earlier test by 38 in VN."}, "notes": ["The spectrum is that of independent particles, without local fields or spin–orbit coupling. The free electrons' damping isn't calculated, but taken as 0.1 eV. The transitions between bands are smeared by 0.1 eV, and their lifetimes, which would smooth peaks and dips, are left out.", "A reflectance is a flat surface's at normal incidence, and the colour is that of its mirror reflection in daylight. They and ε are means over polarisations. The film is free-standing and has that mean ε, and the sunlight is AM1.5G. The sphere is far smaller than the wavelength, and a value for a range is a mean over photon energy. The dip is the lowest clear local minimum from 390 to 750 nm, and its place is only rough.", "The lowest plasmon is taken as the first energy at which ε₁ rises through zero with an ε₂ under 2, or under 5 if that zero is sharp. The strongest peak of energy loss can lie far higher. Over 8 eV ε₁ often grazes zero, so the plasmon can be many eV wide, and another zero could have counted. Its energy hasn't been tested against measurement."], "values": {"unscreened_plasma_energy_of_free_electrons_eV": 4.29, "least_unscreened_plasma_energy_over_polarisations_eV": 2.32, "polarisation_of_plasmon_and_onset": "in the direction in which the crystal conducts best", "lowest_plasmon_eV": 13.07, "interband_onset_eV": null, "reflectance_percent": {"450 nm": 44, "550 nm": 50, "633 nm": 57, "650 nm": 57}, "permittivity_at_633_nm": {"ε1": -5.1, "ε2": 13}, "dip_in_reflectance": {"wavelength_nm": 460, "reflectance_percent": 43}, "interband_ε2": {"0.5 eV": 54, "0.75 eV": 29, "1 eV": 21, "1.25 eV": 19, "1.5 eV": 17, "2 eV": 12, "3 eV": 10, "5 eV": 4.2}, "plasmonic_quality_−ε1/ε2_at_633_nm": 0.39, "colour_CIELAB": {"L*": 76, "a*": 3, "b*": 7, "C*": 7}, "sunlight_absorbed_by_an_opaque_piece_percent": 41, "daylight_through_a_10_nm_film_percent": 37, "width_of_hyperbolic_range_eV": 0.0, "absorption_of_a_small_sphere_in_water_um2_per_um3": {"400 to 700 nm": 23, "700 to 1350 nm": 6.1}, "mean_interband_ε2_from_800_to_2500_nm": 26}, "structure": {"cell": {"a": 10.761, "b": 3.927, "c": 6.704, "beta": 117.79}, "sites": [["Ca", "4i", 0.3591, 0, 0.2536], ["Ni", "2a", 0, 0, 0], ["Ni", "4i", 0.161, 0, 0.4284], ["Ga", "4i", 0.3769, 0, 0.7873]], "relaxed_in": "r²SCAN", "starting_structure": "a calculated one from the Alexandria database"}, "ground_state": {"method": "r²SCAN", "program": "dft", "energy_above_hull_meV_per_atom": 83, "magnetic_order": "none"}, "notes_on_the_results": {"notes": ["The free electrons' plasma energy is 4.29 eV (5.5 along b, 4.4 at 42° from c and 2.3 at 14° from a). The plasmon is given for light polarised in the direction in which the crystal conducts best. That polarisation's ε₁ first rises through zero at 6.86 eV, but with an ε₂ of 3.1 that is too damped to count as a plasmon. With such a loss a zero counts only if its width is under a fifth of its energy, and this one's width is more than that energy. The lowest zero that is sharp, or has little loss, is the plasmon at 13.07 eV.", "For light polarised in the direction in which the crystal conducts best, the ε₂ of the transitions between bands is already over 1 at 0.3 eV, the lowest energy that is looked at, so no onset is given. A clear window, in which it stays under 1 just above the plasmon, is looked for only where the plasmon lies under 5 eV.", "At 633 nm, by axis, ε is −7.7 + 14i at 38° from c, −7.3 + 11i along b and −0.26 + 14i at 11° from a. Depending on the polarisation, the reflectance runs from 48 to 61%, a contrast of 13 points.", "The absorption of a small sphere of it in water has no strong, clear peak between 0.5 and 5 eV, but rises to 92 μm² per μm³ by 5 eV. The sphere's plasmon needs ε₁ near −3.5 and a small ε₂.", "From 2.65 eV to 7.01 eV, ε₁ is negative for one polarisation and positive for another, and that is the widest of several such stretches. But to count as hyperbolic it has to be larger in size than ε₂ in both, and no such range is 0.05 eV wide. Within that stretch it comes nearest at 5.04 eV, where ε is −1.5 + 2.9i along b and 2.3 + 4.9i at 18° from a."]}, "run_times": {"this_property": ["r²SCAN single point with independent-particle optics (7 atoms, 525 k-points, 114 bands, k·p interpolation between the k-points): 3.6 min on 4 vCPUs (Intel Xeon)."]}}